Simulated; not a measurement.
{"material": "ZrVSi on Ge(111)", "family": "metallic compounds on silicon and germanium", "design": {"semiconductor": "Ge", "face": "(111)", "contact": "ZrVSi"}, "name": "ZrVSi on Ge(111)", "semiconductor": "Ge", "semiconductor_face": "(111)", "contact": "ZrVSi", "contact_structure": "relaxed from COD 9008332", "contact_space_group": "P4/nmm", "spin": "none, so any magnetic order is left out", "terminating_element": null, "segregated_element": null, "method": "Periodic cells of alternating semiconductor and contact, each with two interfaces and its own orientation of the contact, which takes the strain. The learned potential PET-MAD chose each cell's endings and arrangement. Our DFT code then relaxed all but the semiconductor's middle in r²SCAN (PAW, 480 eV). A barrier joins r²SCAN's Fermi level to the bulk's HSE06 band edges through the electrostatic potential in that middle, with spin–orbit coupling in the valence edge. It and the interface energy are means of the cell's two interfaces. The interface energy is against the bulk semiconductor and the strained contact, whose strain energy is the learned potential's, at the chemical potentials given, which are in the middle of any range that is left free, and against the pure element for any added atoms. That with no reservoir has each cell at the potentials that favour it least, of those that the two crystals allow. A relaxation has settled once its forces are under 0.12 eV/Å and the next step promises under 0.03 eV, or once they are under 0.35 eV/Å and two steps have gained under 0.03 eV.", "check_against_measurements": {"summary": "This method failed its comparison with measurements on such contacts. Against published barriers of 12 compound contacts on Si and Ge, half of them sputtered nitrides and most with one reading, it was 0.30 eV off (root mean square). The difference between two contacts was 0.36 eV off, which is worse than the 0.26 eV of predicting none, and had the right sign in only 7 of 18 pairs that differ by 0.2 eV or more. Three of the nitrides, including the worst miss, had an amorphous layer at the interface, which the calculation lacks, but it fails without them too. SiGe and interface energies are unchecked. So these values are this method's, and aren't known to be a real contact's.", "properties": {}}, "known_limit": "In the comparison with measurements, six of the seven contacts on Ge whose electron barriers were calculated under 0.35 eV measure 0.49 to 0.60 eV. So a low calculated electron barrier on Ge, or a high one for holes, is probably not a real contact's.", "notes": ["every interface is clean and at 0 K; the search lets the outer 3 to 4 Å of each crystal mix, which for a reactive metal can take up most or all of the contact, as that may be only 11 Å thick", "the search is short and can miss the lowest arrangement, and the barriers have no image lowering or band bending", "the k-mesh is shifted to leave out the zone's centre, so states at a band's very edge aren't sampled; a negative barrier means that the Fermi level lies in the band, and its size is rough", "VASP supplied the band edges' small steps from the k-mesh to the true extrema, and the spin–orbit shift"], "caution": "Some of these results are doubtful; see the notes after them.", "electron_barrier_eV": 0.37, "hole_barrier_eV": 0.28, "hse06_band_gap_eV": 0.65, "interface_energy_J_per_m2": 0.6, "interface_energy_with_no_reservoir_J_per_m2": 2.47, "values_are": "means over the cells", "cells_without_a_result": 0, "barrier_standard_error_eV": 0.14, "barrier_standard_error_is": "from the 0.14 eV by which such a contact's cells usually scatter", "chemical_potentials_against_the_elements_eV": {"Ge": 0.0, "Zr": -0.81, "V": -0.81, "Si": -0.81}, "cells": [{"contact_face": "(101)", "contact_strains_percent": [-1.1, -5.5], "area_angstrom2": 55.8, "formula": "Ge62Si16V16Zr24", "electron_barrier_eV": 0.37, "hole_barrier_eV": 0.28, "interface_energy_J_per_m2": 0.6, "depth_of_the_deepest_atom_whose_bonding_differs_from_the_bulks_angstrom": 4.1, "k_mesh": [4, 4, 1], "largest_force_eV_per_angstrom": 0.076, "relaxation_settled": true, "thickest_mixed_layer_angstrom": 2.6, "contact_atoms": 56, "contact_atoms_over_3.6_angstrom_from_the_semiconductors": 36, "structure_from_the_learned_potential": {"lattice_angstrom": [[0.0, 6.951, 0.0], [-8.027, 0.0, 0.0], [-3.843, -2.726, 41.172]], "species": ["V", "V", "Si", "Si", "Si", "Si", "V", "V", "Zr", "Zr", "Zr", "Zr", "Ge", "Ge", "Ge", "Ge", "Ge", "Ge", "Ge", "Zr", "Zr", "Ge", "Ge", "Ge", "Ge", "Ge", "Ge", "Ge", "Ge", "Ge", "Ge", "Ge", "Ge", "Ge", "Ge", "Ge", "Ge", "Ge", "Ge", "Ge", "Ge", "Ge", "Ge", "Ge", "Ge", "Ge", "Ge", "Ge", "Ge", "Ge", "Ge", "Ge", "Ge", "Ge", "Ge", "Ge", "Ge", "Ge", "Ge", "Ge", "Ge", "Ge", "Ge", "Ge", "Ge", "Ge", "Ge", "Ge", "Ge", "Zr", "Zr", "Ge", "Ge", "Ge", "Ge", "Ge", "Ge", "Ge", "Zr", "Zr", "Zr", "Zr", "V", "V", "Si", "Si", "Si", "Si", "V", "V", "Zr", "Zr", "Zr", "Zr", "V", "V", "Si", "Si", "Si", "Si", "V", "V", "Zr", "Zr", "Zr", "Zr", "V", "V", "Si", "Si", "Si", "Si", "V", "V", "Zr", "Zr", "Zr", "Zr"], "cartesian_positions_angstrom": [[-2.82, 5.688, -16.345], [-2.835, 2.199, -16.338], [-0.4, 2.239, -15.579], [-0.379, 5.664, -15.534], [-4.405, 0.463, -15.375], [-4.427, 3.936, -15.372], [-2.013, 3.985, -14.711], [-1.976, 0.423, -14.675], [-6.931, 0.5, -14.149], [-6.891, 3.981, -13.959], [-4.024, 5.657, -13.284], [-4.109, 2.181, -13.223], [-1.053, 2.29, -13.206], [-1.072, 5.596, -12.938], [-6.405, 6.132, -11.731], [-6.912, 1.997, -11.781], [-2.515, 3.68, -11.562], [-5.349, 3.861, -11.23], [-4.182, 0.355, -11.054], [-1.323, 0.652, -11.158], [-0.119, 4.345, -10.537], [-8.031, 6.951, -8.776], [-2.001, 3.41, -8.675], [-5.916, 3.478, -8.691], [-4.002, 0.028, -8.631], [-6.038, 1.147, -7.826], [-3.955, 4.658, -7.802], [-7.98, 4.668, -7.763], [-1.983, 1.121, -7.769], [-6.02, 1.158, -5.325], [0.0, 4.634, -5.325], [-2.007, 1.158, -5.325], [-4.013, 4.634, -5.325], [-4.013, 2.317, -4.506], [-6.02, 5.793, -4.506], [0.0, 2.317, -4.506], [-2.007, 5.793, -4.506], [-4.013, 2.317, -2.048], [-6.02, 5.793, -2.048], [0.0, 2.317, -2.048], [-2.007, 5.793, -2.048], [-2.007, 3.476, -1.229], [-4.013, 6.951, -1.229], [-6.02, 3.476, -1.229], [0.0, 6.951, -1.229], [-2.007, 3.476, 1.229], [-4.013, 6.951, 1.229], [-6.02, 3.476, 1.229], [0.0, 6.951, 1.229], [0.0, 4.634, 2.048], [-2.007, 1.158, 2.048], [-4.013, 4.634, 2.048], [-6.02, 1.158, 2.048], [0.0, 4.634, 4.506], [-2.007, 1.158, 4.506], [-4.013, 4.634, 4.506], [-6.02, 1.158, 4.506], [-6.02, 5.793, 5.325], [0.0, 2.317, 5.325], [-2.007, 5.793, 5.325], [-4.013, 2.317, 5.325], [-4.042, 2.359, 7.764], [-6.074, 5.762, 7.767], [-2.074, 5.773, 7.801], [-8.014, 2.324, 7.83], [-2.024, 3.446, 8.628], [-0.106, 6.936, 8.688], [-4.029, 0.074, 8.665], [-6.016, 3.478, 8.778], [-5.838, 6.06, 10.556], [-4.627, 2.778, 11.112], [-1.765, 3.082, 11.044], [-0.612, 6.539, 11.217], [-3.42, 6.651, 11.582], [-7.078, 1.452, 11.763], [-7.576, 4.263, 11.722], [-4.879, 4.763, 12.923], [-4.9, 1.129, 13.158], [-1.847, 1.247, 13.215], [-1.922, 4.712, 13.287], [-7.094, 6.395, 13.938], [-7.052, 2.925, 14.135], [-3.976, 2.989, 14.652], [-3.937, 6.393, 14.676], [-1.522, 6.44, 15.358], [-1.546, 2.957, 15.365], [-5.567, 4.713, 15.51], [-5.551, 1.182, 15.552], [-3.117, 1.22, 16.318], [-3.129, 4.69, 16.324], [-8.015, 4.695, 16.762], [-8.009, 1.211, 16.762], [-5.34, 2.958, 17.544], [-5.333, 6.423, 17.569], [-2.167, 2.947, 17.956], [-2.168, 6.436, 17.952], [-3.737, 4.687, 18.848], [-3.742, 1.219, 18.846], [-7.814, 2.954, 18.871], [-7.813, 6.429, 18.872], [-1.359, 4.693, 19.743], [-1.36, 1.216, 19.743], [-6.231, 4.693, 20.223], [-6.231, 1.217, 20.226], [-3.561, 2.956, 20.933], [-3.561, 6.431, 20.93], [-0.405, 2.954, 21.409], [-0.404, 6.432, 21.409], [-1.976, 4.693, 22.281], [-1.976, 1.217, 22.28], [-6.054, 2.96, 22.304], [-6.049, 6.428, 22.308], [-7.624, 4.701, 23.198], [-7.622, 1.211, 23.204], [-4.453, 4.69, 23.607], [-4.46, 1.227, 23.586], [-1.777, 2.954, 24.393], [-1.781, 6.437, 24.396]]}, "structure_relaxed_in_r2scan": {"lattice_angstrom": [[0.0, 6.951, 0.0], [-8.027, 0.0, 0.0], [-3.868, -2.734, 41.14]], "species": ["V", "V", "Si", "Si", "Si", "Si", "V", "V", "Zr", "Zr", "Zr", "Zr", "Ge", "Ge", "Ge", "Ge", "Ge", "Ge", "Ge", "Zr", "Zr", "Ge", "Ge", "Ge", "Ge", "Ge", "Ge", "Ge", "Ge", "Ge", "Ge", "Ge", "Ge", "Ge", "Ge", "Ge", "Ge", "Ge", "Ge", "Ge", "Ge", "Ge", "Ge", "Ge", "Ge", "Ge", "Ge", "Ge", "Ge", "Ge", "Ge", "Ge", "Ge", "Ge", "Ge", "Ge", "Ge", "Ge", "Ge", "Ge", "Ge", "Ge", "Ge", "Ge", "Ge", "Ge", "Ge", "Ge", "Ge", "Zr", "Zr", "Ge", "Ge", "Ge", "Ge", "Ge", "Ge", "Ge", "Zr", "Zr", "Zr", "Zr", "V", "V", "Si", "Si", "Si", "Si", "V", "V", "Zr", "Zr", "Zr", "Zr", "V", "V", "Si", "Si", "Si", "Si", "V", "V", "Zr", "Zr", "Zr", "Zr", "V", "V", "Si", "Si", "Si", "Si", "V", "V", "Zr", "Zr", "Zr", "Zr"], "cartesian_positions_angstrom": [[-2.799, 5.693, -16.332], [-2.811, 2.199, -16.326], [-0.37, 2.245, -15.569], [-0.369, 5.67, -15.518], [-4.363, 0.476, -15.376], [-4.391, 3.922, -15.377], [-2.01, 3.977, -14.69], [-1.953, 0.463, -14.639], [-6.911, 0.498, -14.132], [-6.871, 4.014, -13.941], [-3.949, 5.646, -13.277], [-4.075, 2.156, -13.165], [-0.974, 2.338, -13.188], [-1.045, 5.624, -12.994], [-6.368, 6.148, -11.74], [-6.835, 1.976, -11.772], [-2.484, 3.512, -11.393], [-5.307, 3.863, -11.263], [-4.135, 0.235, -10.998], [-1.411, 0.639, -11.217], [-0.096, 4.383, -10.599], [-8.088, 6.932, -8.828], [-2.022, 3.428, -8.661], [-5.951, 3.495, -8.715], [-4.04, 0.037, -8.578], [-6.105, 1.146, -7.837], [-3.982, 4.648, -7.788], [-8.032, 4.663, -7.767], [-1.996, 1.126, -7.762], [-6.02, 1.158, -5.325], [0.0, 4.634, -5.325], [-2.007, 1.158, -5.325], [-4.013, 4.634, -5.325], [-4.013, 2.317, -4.506], [-6.02, 5.793, -4.506], [0.0, 2.317, -4.506], [-2.007, 5.793, -4.506], [-4.013, 2.317, -2.048], [-6.02, 5.793, -2.048], [0.0, 2.317, -2.048], [-2.007, 5.793, -2.048], [-2.007, 3.476, -1.229], [-4.013, 6.951, -1.229], [-6.02, 3.476, -1.229], [0.0, 6.951, -1.229], [-2.007, 3.476, 1.229], [-4.013, 6.951, 1.229], [-6.02, 3.476, 1.229], [0.0, 6.951, 1.229], [0.0, 4.634, 2.048], [-2.007, 1.158, 2.048], [-4.013, 4.634, 2.048], [-6.02, 1.158, 2.048], [0.0, 4.634, 4.506], [-2.007, 1.158, 4.506], [-4.013, 4.634, 4.506], [-6.02, 1.158, 4.506], [-6.02, 5.793, 5.325], [0.0, 2.317, 5.325], [-2.007, 5.793, 5.325], [-4.013, 2.317, 5.325], [-4.024, 2.35, 7.756], [-6.019, 5.764, 7.769], [-2.051, 5.785, 7.792], [-7.937, 2.326, 7.843], [-1.981, 3.439, 8.574], [-0.065, 6.919, 8.712], [-4.014, 0.058, 8.668], [-5.949, 3.497, 8.833], [-5.848, 6.025, 10.616], [-4.525, 2.77, 11.171], [-1.815, 3.198, 10.99], [-0.641, 6.535, 11.247], [-3.452, 6.834, 11.444], [-7.151, 1.475, 11.757], [-7.625, 4.24, 11.72], [-4.898, 4.739, 12.97], [-4.985, 1.102, 13.164], [-1.862, 1.284, 13.163], [-1.993, 4.733, 13.281], [-7.101, 6.369, 13.93], [-7.066, 2.939, 14.119], [-3.991, 2.965, 14.62], [-3.936, 6.408, 14.66], [-1.555, 6.462, 15.369], [-1.583, 2.956, 15.371], [-5.572, 4.714, 15.501], [-5.574, 1.186, 15.553], [-3.134, 1.231, 16.311], [-3.146, 4.693, 16.319], [-8.036, 4.693, 16.746], [-8.02, 1.225, 16.765], [-5.35, 2.962, 17.547], [-5.339, 6.421, 17.567], [-2.163, 2.953, 17.964], [-2.171, 6.435, 17.963], [-3.736, 4.689, 18.842], [-3.745, 1.223, 18.839], [-7.825, 2.959, 18.87], [-7.828, 6.428, 18.867], [-1.366, 4.693, 19.738], [-1.368, 1.219, 19.734], [-6.232, 4.694, 20.201], [-6.237, 1.217, 20.203], [-3.576, 2.955, 20.928], [-3.571, 6.432, 20.925], [-0.415, 2.956, 21.391], [-0.412, 6.431, 21.396], [-1.982, 4.691, 22.258], [-1.981, 1.221, 22.262], [-6.072, 2.96, 22.286], [-6.064, 6.426, 22.29], [-7.646, 4.697, 23.165], [-7.638, 1.213, 23.167], [-4.458, 4.687, 23.578], [-4.47, 1.229, 23.56], [-1.774, 2.957, 24.381], [-1.789, 6.424, 24.364]]}}], "notes_on_the_results": {"notes": ["in its cell the two crystals have mixed, so the interface isn't abrupt: the barrier there is that of the mixed layer found, and not of the contact's own crystal and face, and the interface energy includes the heat of that reaction, as far as this thin cell and short search let it go", "the search could add or remove atoms at the chemical potentials given, as if from a reservoir, and the interface energy includes what that gained; had the two crystals been their only source, with pure elements left over, the same cells would give 2.47 J/m², or less if those elements reacted in turn"]}, "run_times": ["structure search with the learned potential PET-MAD, 3 runs (118 to 214 atoms): 696 to 1,370 s each on 16 vCPUs (AMD EPYC).", "r²SCAN relaxation in our DFT code (118 atoms): 288 s on 16 vCPUs (Intel Xeon).", "r²SCAN single point in our DFT code (118 atoms): 1,112 s on 16 vCPUs (Intel Xeon)."]}